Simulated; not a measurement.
{"formula": "La3Ta0.7Sb0.3O7", "space_group": "Cmcm", "property": "random alloy", "of": {"alloy": "La3Ta1-xSbxO7", "x": 0.3}, "method": {"name": "r²SCAN on a special quasirandom cell of 110 atoms, at 0 K and without the entropy of mixing; the gap is HSE06's without spin–orbit coupling, self-consistent on one k-point, plus what a dense mesh adds in the end members, and with degenerate band edges averaged", "program": "The DFT code, and icet 4.0 for the arrangement", "known_error": "In our tests on seven alloys with a gap and no moments, whose interaction parameters were between 0 and 0.25 eV, those lay 0.03 eV from measured or fitted values on average, usually above."}, "notes": ["In our tests two codes' mixing energies differed by up to 1.3 meV per atom, which here would be 0.07 eV in the interaction parameter.", "The cell holds only 3 Sb atoms, so it is a rough stand-in for a random alloy.", "The distances are means over each shared site's 6 nearest atoms."], "structure": {"cell": {"a": 11.192, "b": 7.593, "c": 7.775}, "sites": [["La", "4a", 0, 0, 0], ["La", "8g", 0.2273, 0.2975, 0.25], [{"Ta": 0.7, "Sb": 0.3}, "4b", 0, 0.5, 0], ["O", "4c", 0, 0.4344, 0.25], ["O", "8g", 0.1302, 0.0243, 0.25], ["O", "16h", 0.1243, 0.3155, 0.5333]], "relaxed_in": "r²SCAN", "starting_structure": "one between the relaxed La3TaO7 and La3SbO7, both begun in the structure of La3TaO7, which is a calculated one from the Materials Project"}, "values": {"band_gap_eV": null, "end_members_gaps_in_this_structure_eV": {"La3TaO7": 5.03, "La3SbO7": 4.62}, "mixing_energy_meV_per_atom": -0.3, "interaction_parameter_eV_per_shared_site": -0.015, "formation_energy_eV_per_atom": -3.5, "density_g_per_cm3": 6.96, "volume_Å3_per_atom": 15.01, "volume_above_vegards_law_percent": 0.0, "mean_nearest_neighbour_distances_Å": {"Ta–O": 2.0, "Sb–O": 2.0}}, "ground_state": {"method": "r²SCAN", "program": "dft", "energy_above_hull_meV_per_atom": 0}, "notes_on_the_results": {"notes": ["Its gap in HSE06 has no value. Taken as they stand, this cell's levels give 5.21 eV, but that is 0.3 eV above the line between the end members' gaps, and so small a cell probably lacks the clusters that would narrow it.", "The structure is the supercell's average, in La3TaO7's symmetry, and the atoms lie up to 0.09 Å from its sites. A learned potential took the relaxation's first steps, and DFT finished it.", "The formation energy is relative to double hcp La, rhombohedral Sb, bcc Ta and O₂ molecules."]}, "run_times": {"this_property": ["r²SCAN single point, 3 runs (22 atoms): from 13 s (36 k-points, spin-polarised) to 28 s (128 k-points) on 4 vCPUs, summing to 56 s.", "r²SCAN relaxation (22 atoms, 36 k-points, 5 steps): 5 s on 16 vCPUs (AMD EPYC).", "r²SCAN single point with band energies, 2 runs (22 atoms, 36 k-points): 5 s (bands at 32 k-points) and 7 s (bands at 55 k-points) on 16 vCPUs (AMD EPYC).", "r²SCAN+SOC single point with band energies (22 atoms, 3×3×3 k-mesh, bands at 12 k-points): 11 s on 16 vCPUs (AMD EPYC).", "The learned potential PET-MAD, first guess at the structure, which DFT may not use (22 atoms): 13 s on 4 vCPUs (AMD EPYC).", "r²SCAN single point, 4 runs (22 atoms): from 32 s (40 k-points) to 45 s (128 k-points) on 4 vCPUs (Intel Xeon), summing to 2.6 min.", "r²SCAN relaxation, 2 runs: 5 s (22 atoms, 36 k-points, 5 steps) and 4.2 min (110 atoms, 2×2×2 k-mesh, 8 steps) on 16 vCPUs.", "r²SCAN single point with band energies, 2 runs: 6 s (22 atoms, 36 k-points, bands at 55 k-points) and 28 s (110 atoms, 1 k-point, bands at 8 k-points) on 16 vCPUs (AMD EPYC).", "r²SCAN single point with band energies, 4 runs (22 atoms): from 18 s (5 k-points, bands at 6 k-points) to 25 s (36 k-points, bands at 10 k-points) on 4 vCPUs (Intel Xeon), summing to 84 s.", "The learned potential PET-MAD, relaxations of the shaken end members, with the choice of their supercell (110 atoms): 76 s on 4 vCPUs (AMD EPYC).", "HSE06 single point with band energies, 4 runs (22 atoms, bands at 6 k-points): from 31 s (3×3×3 k-mesh) to 59 s (5 k-points) on 16 vCPUs (Intel Xeon), summing to 3.0 min.", "icet and the learned potential PET-MAD, search for a special quasirandom structure, and its relaxation to start DFT from (110 atoms): 52 s on 4 vCPUs (AMD EPYC).", "r²SCAN+SOC single point with band energies, 3 runs: from 12 s (22 atoms, 5 k-points, bands at 6 k-points) to 3.7 min (110 atoms, 1 k-point, bands at 2 k-points) on 16 vCPUs (Intel Xeon), summing to 4.1 min.", "HSE06 single point with unfolded bands (110 atoms, 1 k-point, bands at 6 k-points): 29 min on 16 vCPUs (AMD EPYC).", "Together these used 12 vCPU-hours.", "Of these, the runs added for a random alloy's supercell (methods run: r²SCAN, a learned potential, HSE06, r²SCAN+SOC) used 12 vCPU-hours.", "A calculation may also rest on runs that weren't added for it.", "Its runs, timed or not, include those on its pure end members."]}}